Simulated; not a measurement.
{"formula": "CuGaTeSe", "space_group": "Cc", "property": "point defect", "of": {"defect": "Fe on Cu's site"}, "method": {"name": "DD-RSH-CAM supercell at one k-point, with the atoms held where r²SCAN+rVV10 left them after a search in PBEsol, and corrected for its size", "program": "VASP 6.6.1, with our DFT code for the band gap and the permittivities, and pydefect 0.10.1 for the correction", "known_error": "Only four levels of V to Ni in semiconductors were checked, which were 0.5 eV from measured ones on average and up to 1.2."}, "notes": ["Charges from +3 to −3 were calculated, in a supercell of 48 atoms whose images lie 10.8 Å apart. There, at one mean-value k-point, away from Γ, VASP relaxed 36 defect structures with PBEsol, and then, with r²SCAN+rVV10, the best at each charge that the defect held. A relaxation stops, often at its first step in the second functional, once it is predicted to gain under 4 meV more in the first or 8 meV in the second, and that gain is counted. One that runs out of steps may have up to 50 meV left. The size correction (after Kumagai and Oba) uses a static permittivity of 12.4 to 13.5 by axis.", "Where Fe has a partly filled d or f shell, its levels are less sure, since its structures and spins come from semilocal functionals, and a hybrid too can misplace such a shell.", "Only the nearest neighbours are listed, so longer bonds may be left out.", "The remaining notes are on the crystal's structure and ground state.", "r²SCAN+rVV10 puts Cu's and Ag's filled d levels too high, so such a compound's gap is typically 0.6 to 1.1 eV too narrow, and can close."], "caution": "Some of these results are doubtful; see the notes after them.", "structure": {"cell": {"a": 8.189, "b": 8.187, "c": 7.026, "beta": 125.01}, "sites": [["Cu", "4a", 0, 0.138, 0], ["Ga", "4a", 0.0242, 0.3854, 0.4995], ["Te", "4a", 0.1337, 0.1195, 0.7503], ["Se", "4a", 0.1417, 0.3725, 0.2492]], "relaxed_in": "r²SCAN+rVV10", "starting_structure": "a calculated one from the Open Quantum Materials Database"}, "values": {"host_band_gap_eV": 1.76, "stable_charges": [1, 0], "further_charges_may_be_stable": true, "transition_levels": [{"charges": "+1/0", "above_valence_band_eV": null, "below_conduction_band_eV": null}]}, "ground_state": {"method": "r²SCAN+rVV10", "program": "our DFT code", "energy_above_hull_meV_per_atom": 14, "magnetic_order": "none"}, "notes_on_the_results": {"notes": ["VASP then ran DD-RSH-CAM on four of the defect's structures and on the perfect cell, with the atoms held. Those are the states that were stable in r²SCAN or might become so, with any other spin that lay lowest in PBEsol but that neither of the two could hold, and the hybrid hasn't tested any other charge. The valence-band top is the perfect cell's highest level, moved by r²SCAN's step from its k-point to the true top, and the gap of 1.8 eV is DD-RSH-CAM's by our DFT code. These values leave out spin–orbit coupling, which narrows the ground state's gap by 0.08 eV. DD-RSH-CAM's share of exact exchange falls from 100% at short range to 9% at long range, which is the inverse of the crystal's electronic permittivity, and is half way between at 0.4 Å. In our tests DD-RSH-CAM gives Cu₂O its measured gap, but makes those of CuCl, CuBr and CuI 0.5 to 0.8 eV too wide.", "As the Fermi level rises through the gap, the defect's charge goes from +1 to 0. (+1/0) isn't settled: at a charge of 0, a further electron may well be held like the one before it, but this method can't show by how much. It isn't known whether the defect can turn negative.", "Counting from the valence-band top, the study from r²SCAN+rVV10's energies, in HSE06's gap of 1.4 eV, has (+1/0) at 0.62 eV. That puts (+1/0) 0.74 eV below HSE06's conduction-band bottom.", "At a charge of +1, with four unpaired electrons and 98% of the atoms' spin on one Fe, it has 2 Se at 2.44 Å and 2 Te at 2.62 to 2.65 Å, where Cu had 2 Se at 2.40 Å and 2 Te at 2.55 Å.", "In DD-RSH-CAM some of the charge is in a band at a charge of +3, so that state is left out.", "These further numbers aren't settled. By DD-RSH-CAM's own states, at +3, +1, 0 and −1, (+1/0) lies 0.27 eV inside the conduction band. The energy of so spread an electron depends on the cell. At its one k-point, the perfect crystal's lowest empty level lies 0.58 eV above the conduction-band bottom, and the electron gains up to 0.17 eV by exchange with itself."]}, "run_times": {"this_property": ["Our DFT code, r²SCAN DFPT permittivity and Born charges with their ground state (8 atoms, 200 k-points, further k-points of its own for the field's response): 4.3 min on 16 vCPUs (AMD EPYC).", "Our DFT code, RPA@r²SCAN dielectric matrix at one q-point with its ground state (8 atoms, 4 k-points, 805 empty bands, 150 eV screening cutoff): 19 s on 16 vCPUs (AMD EPYC).", "Our DFT code, DD-RSH-CAM single point (8 atoms, 75 k-points): 70 s on 16 vCPUs (AMD EPYC).", "Our DFT code, DD-RSH-CAM's screened stand-in single point with band energies (8 atoms, 75 k-points, bands at 2 k-points): 97 s on 16 vCPUs (AMD EPYC).", "Our DFT code, r²SCAN single point, 2 runs (8 atoms): 7 s (60 k-points) and 16 s (200 k-points) on 4 vCPUs (AMD EPYC).", "Our DFT code, r²SCAN single point with band energies (8 atoms, 128 k-points, bands at 172 k-points): 19 s on 16 vCPUs (AMD EPYC).", "Our DFT code, r²SCAN single point with band energies (8 atoms, 128 k-points, bands at 5 k-points): 12 s on 4 vCPUs (AMD EPYC).", "Our DFT code, HSE06 single point with band energies (8 atoms, 75 k-points, bands at 2 k-points): 2.0 min on 16 vCPUs (AMD EPYC).", "Our DFT code, r²SCAN single point with band energies (8 atoms, 100 k-points, bands at 4 k-points): 14 s on 4 vCPUs (AMD EPYC).", "Our DFT code, r²SCAN DFPT Γ-point phonons, permittivity and Born charges with their ground state (8 atoms, 200 k-points, further k-points of its own for the field's response): 4.8 min on 16 vCPUs (AMD EPYC).", "pydefect, finite-size charge corrections, 42 runs: 2 to 3 s each on 4 vCPUs, summing to 97 s.", "Its runs, timed or not, include those on the perfect crystal, and the semilocal search for the defect's structures."]}}